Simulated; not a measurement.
{"formula": "Ba2PtAuZn", "space_group": "P2_1/m", "property": "relaxed structure and formation energy", "method": {"name": "r²SCAN", "program": "our DFT code", "known_error": "On alloys and other crystals with few anions or none in our tests, it missed measured formation enthalpies by 0.05 eV per atom and volumes by 1.5% on average. Its competing phases and elements may have used any of our builds. Put on one zero, their energies agreed within 0.13 meV per atom in nine of ten, but about one magnetic run in fifty ended in another state."}, "notes": ["The values with spin–orbit coupling rest on a further run, with no atom moved. All the others leave it out. In our tests on six compounds, our DFT code and VASP differed by 0.01 eV per atom on average in the coupling's effect on the formation energy.", "The hull is built from a list of measured and predicted phases of these elements, in the same method. Most of those were relaxed by a learned potential and then loosely by DFT, which in a few left the potential's cell as it was.", "In our tests the cohesive energies of 22 transition metals missed by 0.4 eV per atom on average, and a compound carries its elements' errors in proportion.", "The states at the Fermi level are averaged over about 0.1 eV.", "A label such as Ba1 counts that element's sites, in the structure's order.", "The formation energy is relative to bcc Ba, fcc Pt, fcc Au and hcp Zn.", "Our list of phases has no other structure of this formula, so none was compared."], "structure": {"cell": {"a": 8.12, "b": 4.612, "c": 8.62, "beta": 113.81}, "sites": [["Ba", "2e", 0.074, 0.25, 0.2215], ["Ba", "2e", 0.6361, 0.25, 0.3343], ["Pt", "2e", 0.0754, 0.25, 0.6116], ["Au", "2e", 0.6598, 0.25, 0.9166], ["Zn", "2e", 0.3027, 0.25, 0.9218]], "relaxed_in": "r²SCAN", "before_relaxation": {"source": "a calculated one from the Alexandria database", "space_group": "P2_1/m", "cell": {"a": 8.199, "b": 4.693, "c": 8.622, "beta": 113.51}, "sites": [["Ba", "2e", 0.073, 0.25, 0.2199], ["Ba", "2e", 0.6346, 0.25, 0.3351], ["Pt", "2e", 0.0719, 0.25, 0.6064], ["Au", "2e", 0.6603, 0.25, 0.9144], ["Zn", "2e", 0.3003, 0.25, 0.9197]]}}, "values": {"formation_energy_eV_per_atom": -0.689, "energy_above_hull_meV_per_atom": 70, "cohesive_energy_eV_per_atom": 3.62, "band_gap_eV": 0.0, "states_at_fermi_level_per_eV_per_atom": 0.63, "unenhanced_sommerfeld_coefficient_mJ_per_K2_per_mol_of_atoms": 1.49, "density_g_per_cm3": 8.23, "volume_Å3_per_atom": 29.53, "magnetic_order": "none", "formation_energy_with_spin_orbit_eV_per_atom": -0.668, "band_gap_with_spin_orbit_eV": 0.0, "states_at_fermi_level_with_spin_orbit_per_eV_per_atom": 0.63, "dimensions_of_bonding": 3, "is_polar": false, "nearest_neighbours_Å": {"Pt–Zn": 2.56, "Au–Zn": 2.65, "Ba–Pt": 3.18}, "neighbours": {"Ba1": "3 Pt (2 at 3.20 and 1 at 3.36 Å), 3 Au (1 at 3.33 and 2 at 3.67 Å) and 3 Zn (2 at 3.63 and 1 at 3.74 Å)", "Ba2": "3 Pt (2 at 3.18 and 1 at 3.40 Å), 3 Zn (2 at 3.37 and 1 at 3.49 Å) and 3 Au (2 at 3.40 and 1 at 3.68 Å)", "Pt": "1 Zn at 2.56 Å, 2 Pt at 2.94 Å and 6 Ba at 3.18 to 3.40 Å", "Au": "3 Zn (2 at 2.65 and 1 at 2.92 Å) and 6 Ba at 3.33 to 3.68 Å", "Zn": "1 Pt at 2.56 Å, 3 Au (2 at 2.65 and 1 at 2.92 Å), 6 Ba at 3.37 to 3.74 Å and 2 Zn at 3.73 Å"}, "lowest_mixture_of_other_formulas": [{"formula": "BaPtZn", "space_group": "P6_3/mmc", "share_of_atoms": 0.6, "formation_energy_eV_per_atom": -0.738, "structure_is_from": "OQMD"}, {"formula": "BaAu", "space_group": "Pnma", "share_of_atoms": 0.4, "formation_energy_eV_per_atom": -0.789, "structure_is_from": "the Materials Project"}], "energy_above_that_mixture_meV_per_atom": 70}, "notes_on_the_results": {"notes": ["DFT reaches this structure both by itself and after a learned potential has taken the relaxation's first steps. No distortion of lower symmetry was looked for, except any that an order of spins or orbitals brings, so the crystal may be unstable against one.", "No lower state came from starting with parallel spins."]}, "run_times": {"relaxation_and_ground_state": ["The learned potential PET-MAD, first guess at the structure, which DFT may not use (10 atoms): 9 s on 4 vCPUs (AMD EPYC).", "Our DFT code, r²SCAN single point, 3 runs (10 atoms): from 15 s (120 k-points, light settings) to 19 s (32 k-points, spin-polarised) on 4 vCPUs (AMD EPYC), summing to 51 s.", "Our DFT code, r²SCAN single point, 3 runs (10 atoms): from 10 s (120 k-points, spin-polarised, light settings) to 12 s (324 k-points) on 16 vCPUs (AMD EPYC), summing to 34 s.", "Our DFT code, r²SCAN relaxation, 4 runs (10 atoms): from 14 s (54 k-points, spin-polarised, 4 steps) to 29 s (324 k-points, 5 steps) on 16 vCPUs (AMD EPYC), summing to 90 s.", "Our DFT code, r²SCAN single point with band energies (10 atoms, 168 k-points, bands at 213 k-points): 20 s on 16 vCPUs (AMD EPYC).", "Our DFT code, r²SCAN single point with density of states (10 atoms, 64 k-points, 512-point k-mesh for the density of states): 18 s on 16 vCPUs (AMD EPYC).", "Our DFT code, r²SCAN+SOC single point with density of states (10 atoms, 64 k-points, 512-point k-mesh for the density of states): 33 s on 16 vCPUs (AMD EPYC).", "Together these used 56 vCPU-minutes."]}}